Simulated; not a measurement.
{"material": "amorphous SiO₂/largely crystalline HfO₂ with an oxide layer of 75% Al and 25% Te", "family": "dipole layers between amorphous silica and largely crystalline hafnia", "design": {"dopant": "Al", "codopant": "Te", "share": 25}, "added_cations_1e14_per_cm2": {"Al": 5.44, "Te": 1.81}, "method": "Learned potentials made this structure. NEP89 quenched the two films, and PET-MAD relaxed them, and then, with every mass set to 25 u, melted the middle of the stack at 5000 K, held it at 3200 K for 4.5 ps, cooled it to 1400 K in 9 ps and then to 100 K, and relaxed it. r²SCAN at 500 eV (PAW, Γ point, dipole correction) then relaxed it for up to 12 steps, towards 0.12 eV/Å. Atoms tagged 0 stayed where the potentials put them, and those tagged 2 moved as one body. The undoped stacks' and crystalline oxides' values were calculated beforehand in the DFT code, with the same PAW files. A threshold shift is the vacuum step of a blank, which is the same stack with a layer of HfO₂, less this stack's.", "check_against_measurements": "This method missed its check: for six elements, differences between mean shifts were 0.32 V off, where 0.25 was allowed and predicting no change gives 0.44. That supports a large change's direction, and not its size. The other quantities are unchecked. Measured with Al alone, in other stacks: +40 mV for each 10¹⁴/cm² (Suarez-Segovia et al., IEEE Electron Device Letters), and +0.12 V for 0.56 nm of its oxide (Zheng et al., IEEE Transactions on Electron Devices, 2022). No measured shift was compared for Te.", "limits": "There is no silicon channel, gate metal or fixed charge, and the layer was put at the interface by hand. The potentials have no explicit long-range electrostatics. PET-MAD's energies favour large dipoles more than r²SCAN's do, so it probably exaggerates differences between layers. The slab's free faces can set its gap. The melt's height is fixed by an assumed volume for each oxide, which the added thickness mostly repeats.", "note": "This is one small glass. Its step scatters from glass to glass by 0.6 to 1.2 V, depending on the layer, so only the mean of many is a prediction. A state's shares are as the DFT code divides it among the atoms, and another division would give other shares.", "zero_of_the_shifts": "The blank only adds HfO₂ to HfO₂, which should shift nothing, yet its vacuum step lies 0.26 ± 0.05 V from that of the stack with no layer, for an unknown cause. So the zero of these shifts is unsure by about that much, and those from the blank were mostly more negative than the measured ones. This layer's mean shift is negative from the blank and positive from the stack with no layer, so the calculation doesn't show which way it moves a threshold.", "threshold_shift_of_all_cells_V": {"mean": -0.056, "standard_error": 0.079, "cells": 127, "mean_from_the_stack_with_no_layer": 0.21}, "r2SCAN": {"vacuum_step_hafnia_less_silica_eV": -0.997, "slab_gap_eV": 2.699, "highest_filled_state_shares": {"O": 0.94, "Si": 0.0, "Hf": 0.06, "Al": 0.0, "Te": 0.0}, "lowest_empty_state_shares": {"O": 0.45, "Si": 0.02, "Hf": 0.05, "Al": 0.01, "Te": 0.48}, "threshold_shift_V": -0.269, "largest_force_left_eV_per_angstrom": 0.071, "dopants": {"Al": {"effective_coordination_number": 4.42, "oxygen_bond_angstrom": 1.825, "share_of_its_oxygens_on_Si": 0.41, "share_of_its_oxygens_on_Hf": 0.41}, "Te": {"effective_coordination_number": 2.92, "oxygen_bond_angstrom": 1.915, "share_of_its_oxygens_on_Si": 0.5, "share_of_its_oxygens_on_Hf": 0.5}}, "Si_O_Si_bridges": 43, "oxygens_on_one_Si": 10, "O_O_bonds": 0}, "structure_from_the_learned_potentials": {"cell_angstrom": [10.5, 10.5, 29.0], "elements": "O O Si O O O O O O Si Si O Si Si Si O O O Si O O O Si O O O Si Si O O Si O O O Si O Si O O Si O O O O O Si O Si O Si Si O O Si Si Si O O O O O Si O O O O Si Si O O O O Hf O O Hf Hf O O Hf O O O Hf O O O O O O O O O Hf O O O Hf Hf O O Hf O Hf O O Hf O Hf O Hf O O O Hf O Hf Hf O O O O O Hf Hf O Hf Hf Hf Hf O O O O O O Hf O O O O Hf O O O Al Al O Te O Al O O Te O O O O Al O Al Al O O O", "tags": "011110111000001011111011111000010110111000100010011000110110111011010101211221211111222112112222112221111222212121111222221121121111112211222222111111111111111111111", "positions_angstrom": [[4.499, 5.243, 8.135], [1.765, 2.26, 9.86], [4.91, 3.677, 12.154], [7.029, 0.721, 12.591], [2.995, 8.351, 11.857], [5.368, 9.921, 7.965], [8.854, 3.917, 11.925], [0.194, 0.078, 9.618], [9.858, 6.1, 10.807], [0.792, 3.009, 8.786], [7.914, 2.068, 6.511], [8.447, 5.785, 8.644], [2.76, 0.124, 5.771], [0.438, 2.083, 6.001], [8.674, 6.775, 9.935], [2.792, 8.955, 5.357], [2.064, 6.24, 12.9], [9.28, 8.147, 9.268], [9.975, 5.079, 12.025], [7.528, 7.131, 11.059], [0.288, 8.683, 11.298], [0.823, 3.657, 5.616], [4.24, 8.377, 10.826], [6.044, 0.667, 9.988], [8.397, 9.963, 10.803], [7.913, 2.056, 10.53], [1.008, 1.064, 10.671], [3.788, 9.513, 8.158], [1.086, 4.467, 8.067], [6.609, 2.054, 5.506], [2.963, 7.455, 6.188], [4.678, 6.993, 10.098], [4.731, 3.863, 5.881], [5.902, 4.046, 13.37], [4.31, 5.445, 9.761], [4.02, 1.155, 5.352], [2.311, 5.032, 11.892], [0.303, 2.574, 17.874], [5.598, 8.839, 11.63], [8.201, 5.135, 7.188], [9.337, 1.757, 5.758], [6.716, 5.608, 6.618], [10.324, 1.699, 11.601], [8.079, 3.522, 7.215], [2.84, 0.066, 7.39], [6.01, 0.874, 8.381], [5.166, 4.327, 10.656], [5.057, 2.26, 6.039], [9.622, 5.495, 6.417], [9.281, 2.739, 10.922], [7.33, 0.644, 10.975], [3.342, 8.028, 7.665], [1.396, 0.926, 5.311], [5.08, 5.308, 6.606], [1.614, 9.177, 12.08], [9.856, 5.764, 15.056], [7.493, 1.018, 7.702], [1.989, 0.212, 11.602], [3.404, 4.072, 12.586], [1.676, 6.366, 6.205], [2.788, 5.308, 10.351], [6.612, 7.686, 12.36], [9.894, 3.272, 9.534], [4.261, 6.503, 5.808], [3.666, 9.46, 9.76], [9.723, 5.692, 13.473], [0.707, 5.04, 6.554], [9.786, 9.358, 10.213], [0.707, 1.94, 7.583], [0.874, 4.29, 11.843], [5.08, 1.998, 7.651], [4.785, 2.015, 12.148], [9.109, 4.694, 22.15], [3.898, 7.68, 17.663], [7.311, 8.185, 18.37], [3.857, 2.107, 23.256], [7.357, 2.108, 23.258], [3.88, 4.878, 18.02], [5.606, 6.056, 23.631], [1.946, 9.065, 18.228], [2.189, 2.25, 19.556], [5.611, 4.821, 19.955], [1.208, 9.206, 13.616], [9.129, 9.092, 18.516], [0.353, 8.83, 21.874], [9.11, 3.252, 23.68], [3.857, 8.83, 21.871], [2.109, 7.49, 19.548], [3.932, 5.823, 15.182], [3.861, 6.108, 21.672], [9.158, 5.046, 19.983], [2.891, 2.795, 16.608], [7.351, 8.828, 21.873], [9.102, 9.942, 22.158], [7.355, 6.11, 21.672], [9.103, 0.808, 23.63], [2.093, 4.961, 19.982], [0.34, 6.357, 19.567], [5.605, 9.946, 22.161], [7.362, 3.579, 21.864], [2.106, 3.249, 23.674], [0.095, 1.308, 19.597], [5.809, 9.013, 16.297], [5.698, 4.024, 18.073], [8.826, 9.198, 16.413], [0.358, 6.11, 21.671], [5.61, 4.696, 22.149], [5.606, 0.811, 23.637], [0.354, 7.353, 23.261], [9.134, 10.311, 20.055], [3.856, 7.354, 23.26], [1.332, 9.14, 16.227], [9.101, 8.498, 23.685], [5.375, 10.177, 19.887], [9.18, 3.81, 18.238], [9.226, 4.404, 15.774], [7.401, 6.47, 19.632], [0.356, 2.106, 23.254], [2.105, 6.054, 23.627], [3.86, 3.578, 21.862], [2.105, 0.807, 23.627], [0.353, 0.859, 21.671], [5.463, 7.358, 19.724], [4.133, 1.384, 16.385], [7.352, 7.354, 23.262], [7.71, 2.643, 17.106], [1.971, 3.694, 18.162], [2.105, 9.941, 22.156], [5.455, 8.897, 18.343], [3.768, 6.26, 19.52], [7.346, 8.408, 13.622], [9.023, 2.466, 19.632], [0.393, 5.067, 18.015], [3.631, 10.405, 17.767], [3.863, 0.859, 21.673], [2.105, 8.497, 23.683], [3.807, 0.985, 19.631], [3.281, 0.478, 14.867], [7.353, 0.86, 21.674], [0.358, 3.579, 21.86], [5.602, 8.5, 23.689], [2.109, 4.693, 22.149], [9.106, 6.056, 23.629], [5.608, 3.254, 23.675], [9.164, 7.537, 19.882], [10.335, 8.151, 16.131], [7.431, 8.16, 15.428], [5.742, 1.55, 14.973], [5.269, 0.606, 13.322], [5.635, 6.537, 12.898], [2.322, 9.543, 14.866], [8.997, 7.035, 15.552], [0.351, 10.321, 18.264], [7.523, 3.158, 15.303], [3.353, 8.142, 14.871], [5.0, 2.142, 18.277], [6.25, 6.748, 15.52], [0.164, 7.778, 17.91], [5.512, 5.526, 14.372], [2.295, 10.134, 19.989], [4.651, 7.503, 15.918], [2.484, 6.58, 14.526], [0.853, 6.424, 15.41], [6.029, 4.171, 15.894], [7.435, 5.132, 18.112]]}, "structure_after_r2SCAN": {"cell_angstrom": [10.5, 10.5, 29.0], "elements": "O O Si O O O O O O Si Si O Si Si Si O O O Si O O O Si O O O Si Si O O Si O O O Si O Si O O Si O O O O O Si O Si O Si Si O O Si Si Si O O O O O Si O O O O Si Si O O O O Hf O O Hf Hf O O Hf O O O Hf O O O O O O O O O Hf O O O Hf Hf O O Hf O Hf O O Hf O Hf O Hf O O O Hf O Hf Hf O O O O O Hf Hf O Hf Hf Hf Hf O O O O O O Hf O O O O Hf O O O Al Al O Te O Al O O Te O O O O Al O Al Al O O O", "tags": "011110111000001011111011111000010110111000100010011000110110111011010101211221211111222112112222112221111222212121111222221121121111112211222222111111111111111111111", "positions_angstrom": [[4.499, 5.243, 8.135], [1.78, 2.279, 9.856], [5.018, 3.772, 12.129], [7.073, 0.717, 12.583], [3.039, 8.378, 11.833], [5.368, 9.921, 7.965], [8.938, 3.963, 11.956], [0.226, 0.099, 9.593], [9.925, 6.104, 10.725], [0.792, 3.009, 8.786], [7.914, 2.068, 6.511], [8.447, 5.785, 8.644], [2.76, 0.124, 5.771], [0.438, 2.083, 6.001], [8.723, 6.797, 9.894], [2.792, 8.955, 5.357], [2.155, 6.293, 12.868], [9.313, 8.171, 9.218], [10.053, 5.136, 11.982], [7.596, 7.173, 11.022], [0.318, 8.684, 11.245], [0.823, 3.657, 5.616], [4.286, 8.414, 10.806], [6.071, 0.691, 9.984], [8.439, 10.005, 10.761], [7.913, 2.114, 10.583], [1.025, 1.078, 10.659], [3.788, 9.513, 8.158], [1.086, 4.467, 8.067], [6.609, 2.054, 5.506], [2.963, 7.455, 6.188], [4.708, 7.04, 10.059], [4.731, 3.863, 5.881], [6.021, 4.167, 13.323], [4.349, 5.488, 9.746], [4.02, 1.155, 5.352], [2.39, 5.064, 11.89], [0.403, 2.799, 17.746], [5.653, 8.888, 11.575], [8.201, 5.135, 7.188], [9.337, 1.757, 5.758], [6.716, 5.608, 6.618], [10.349, 1.714, 11.599], [8.079, 3.522, 7.215], [2.84, 0.066, 7.39], [6.01, 0.874, 8.381], [5.252, 4.42, 10.634], [5.057, 2.26, 6.039], [9.622, 5.495, 6.417], [9.303, 2.768, 10.945], [7.36, 0.67, 10.966], [3.342, 8.028, 7.665], [1.396, 0.926, 5.311], [5.08, 5.308, 6.606], [1.64, 9.177, 12.03], [9.96, 5.934, 14.953], [7.493, 1.018, 7.702], [2.002, 0.22, 11.584], [3.505, 4.128, 12.582], [1.676, 6.366, 6.205], [2.837, 5.327, 10.342], [6.692, 7.763, 12.307], [9.902, 3.279, 9.543], [4.261, 6.503, 5.808], [3.672, 9.493, 9.756], [9.802, 5.872, 13.372], [0.707, 5.04, 6.554], [9.815, 9.377, 10.17], [0.707, 1.94, 7.583], [0.948, 4.33, 11.859], [5.08, 1.998, 7.651], [4.913, 2.116, 12.09], [9.23, 4.969, 22.018], [4.015, 7.912, 17.544], [7.432, 8.423, 18.238], [3.978, 2.382, 23.123], [7.478, 2.383, 23.125], [3.992, 5.119, 17.888], [5.728, 6.332, 23.498], [2.065, 9.298, 18.103], [2.316, 2.506, 19.406], [5.709, 5.068, 19.83], [1.236, 9.202, 13.57], [9.252, 9.326, 18.391], [0.474, 9.106, 21.742], [9.231, 3.527, 23.547], [3.978, 9.105, 21.739], [2.226, 7.746, 19.434], [4.044, 5.99, 15.132], [3.982, 6.383, 21.54], [9.265, 5.318, 19.861], [2.93, 3.066, 16.431], [7.473, 9.104, 21.74], [9.223, 10.218, 22.025], [7.476, 6.385, 21.54], [9.224, 1.083, 23.497], [2.207, 5.219, 19.841], [0.454, 6.603, 19.439], [5.726, 10.222, 22.028], [7.483, 3.855, 21.731], [2.227, 3.525, 23.541], [0.257, 1.528, 19.462], [5.926, 9.203, 16.152], [5.791, 4.26, 17.965], [8.942, 9.38, 16.27], [0.479, 6.386, 21.538], [5.731, 4.971, 22.016], [5.727, 1.086, 23.504], [0.475, 7.628, 23.128], [9.276, 10.564, 19.913], [3.977, 7.629, 23.128], [1.446, 9.303, 16.12], [9.222, 8.773, 23.552], [5.489, 10.432, 19.736], [9.292, 4.025, 18.175], [9.305, 4.565, 15.642], [7.522, 6.724, 19.504], [0.477, 2.382, 23.122], [2.226, 6.33, 23.494], [3.981, 3.854, 21.73], [2.227, 1.083, 23.495], [0.474, 1.134, 21.538], [5.58, 7.609, 19.59], [4.137, 1.626, 16.235], [7.473, 7.629, 23.129], [7.825, 2.833, 17.061], [2.064, 3.94, 18.019], [2.226, 10.217, 22.023], [5.578, 9.133, 18.208], [3.881, 6.506, 19.389], [7.458, 8.502, 13.534], [9.207, 2.722, 19.589], [0.483, 5.294, 17.894], [3.721, 10.642, 17.63], [3.984, 1.134, 21.54], [2.226, 8.772, 23.55], [3.92, 1.227, 19.496], [3.272, 0.669, 14.753], [7.474, 1.135, 21.541], [0.479, 3.855, 21.728], [5.724, 8.776, 23.557], [2.23, 4.969, 22.016], [9.227, 6.332, 23.496], [5.729, 3.529, 23.543], [9.279, 7.798, 19.768], [10.445, 8.326, 16.012], [7.538, 8.325, 15.344], [5.775, 1.676, 14.883], [5.311, 0.708, 13.278], [5.708, 6.638, 12.874], [2.398, 9.682, 14.741], [9.105, 7.191, 15.474], [0.473, 10.55, 18.102], [7.678, 3.306, 15.256], [3.471, 8.309, 14.75], [5.057, 2.389, 18.11], [6.363, 6.908, 15.47], [0.274, 7.995, 17.798], [5.628, 5.641, 14.354], [2.386, 10.41, 19.856], [4.769, 7.689, 15.811], [2.6, 6.727, 14.458], [0.958, 6.574, 15.32], [6.186, 4.342, 15.791], [7.542, 5.35, 18.007]]}, "run_times": ["melt and quench of 2 cells with the learned potential PET-MAD, 64 runs (165 atoms): 1,908 to 4,987 s each on 4 vCPUs (AMD EPYC, Intel Xeon).", "r²SCAN relaxation, 128 runs (165 atoms): 108 to 736 s each on 16 vCPUs (AMD EPYC, Intel Xeon).", "HSE06 single point, 4 runs (165 atoms): 373 to 729 s each on 16 vCPUs (AMD EPYC, Intel Xeon)."]}